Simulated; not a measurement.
{"formula": "BaTa4O6", "space_group": "P4/mmm", "property": "plasma frequency and Fermi velocity", "method": {"name": "r²SCAN", "program": "The DFT code and BoltzTraP2 26.3.1", "known_error": "In our tests on 28 metals, its plasma frequencies missed the measured ones by 13% in the median and were mostly too high, most of all in the magnets Fe and FeSn, at 1.7 and 2.6 times the measured."}, "notes": ["BoltzTraP2 interpolated the bands from 864 irreducible k-points. The sums over the Fermi surface are at 300 K, without spin–orbit coupling. The plasma frequency is Drude's, unscreened. All electrons are taken to have one mean free path λ, which isn't calculated. Correlations that make electrons heavier are left out."], "structure": {"cell": {"a": 4.182, "c": 8.185}, "sites": [["Ba", "1a", 0, 0, 0], ["Ta", "2e", 0, 0.5, 0.5], ["Ta", "2h", 0.5, 0.5, 0.2553], ["O", "1b", 0, 0, 0.5], ["O", "1c", 0.5, 0.5, 0], ["O", "4i", 0, 0.5, 0.2411]], "relaxed_in": "r²SCAN", "starting_structure": "a calculated one from the Alexandria database"}, "values": {"plasma_frequency_eV": 3.26, "rms_fermi_velocity_1e5_m_per_s": 5.53, "resistivity_times_mean_free_path_1e-16_ohm_m2": 26.7, "lowest_plasma_frequency_eV": 2.75, "highest_plasma_frequency_eV": 3.49, "resistivity_times_mean_free_path_along_best_axis_1e-16_ohm_m2": 24.9, "resistivity_times_mean_free_path_along_worst_axis_1e-16_ohm_m2": 31.1}, "ground_state": {"method": "r²SCAN", "program": "dft", "energy_above_hull_meV_per_atom": 18, "magnetic_order": "none"}, "notes_on_the_results": {"notes": ["The plasma frequency is 3.49 eV in the ab plane and 2.75 along c, with a root mean square of 3.26.", "The resistivity times λ is 24.9 × 10⁻¹⁶ Ω m² in the ab plane and 31.1 along c, with a harmonic mean of 26.7."]}, "run_times": {"this_property": ["r²SCAN single point with band energies (11 atoms, 294 k-points, bands at 65 k-points): 18 s on 4 vCPUs (AMD EPYC).", "r²SCAN single point with band energies, 6 runs (11 atoms, 294 k-points): from 8 s (bands at 354 k-points) to 18 s (bands at 864 k-points) on 16 vCPUs (AMD EPYC), summing to 78 s.", "BoltzTraP2, band interpolation and Boltzmann transport, 4 runs (11 atoms, 4 bands): from 3 s (65 irreducible k-points) to 6 s (864 irreducible k-points) on 4 vCPUs (AMD EPYC), summing to 17 s.", "Together these used 23 vCPU-minutes."]}}